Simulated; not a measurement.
{"formula": "BaNi0.5Co0.5O3", "space_group": "P6_3/mmc", "property": "random alloy", "of": {"alloy": "BaNi1-xCoxO3", "x": 0.5}, "method": {"name": "r²SCAN+U (U = 2.3 eV on Co and 2.4 eV on Ni) on a special quasirandom cell of 80 atoms, at 0 K and without the entropy of mixing; the gap is HSE06's without spin–orbit coupling, from that cell's highest filled level to its lowest empty one", "program": "The DFT code, and icet 4.0 for the arrangement", "known_error": "In our tests on 44 magnetic insulators of 3d metals, HSE06 missed the measured gap, mostly an edge of absorption, by 0.7 eV on average, and was usually too wide."}, "notes": ["The gap is that of one small arrangement, whose outermost levels may lie on a few atoms, so it can differ in a larger cell.", "r²SCAN+U can choose the wrong magnetic order for an end member, or give one to a crystal that really has none.", "The distances are means over each shared site's 6 nearest atoms.", "The formation energy is relative to bcc Ba, Co's fitted energy, Ni's fitted energy and O₂'s fitted energy."], "caution": "Some of these results are doubtful; see the notes after them.", "structure": {"cell": {"a": 5.654, "c": 4.8}, "sites": [["Ba", "2c", "1/3", "2/3", 0.25], [{"Ni": 0.5, "Co": 0.5}, "2a", 0, 0, 0], ["O", "6h", 0.8532, 0.7064, 0.25]], "relaxed_in": "r²SCAN+U", "starting_structure": "one between the relaxed BaNiO3 and BaCoO3, both begun in the structure of BaNiO3, which is a measured one from the Crystallography Open Database"}, "values": {"band_gap_eV": 2.83, "mixing_energy_meV_per_atom": 0.3, "interaction_parameter_eV_per_shared_site": 0.006, "formation_energy_eV_per_atom": -1.916, "net_spin_moment_μB_per_atom": 0.1, "mean_sizes_of_spin_moments_in_atomic_spheres_μB": {"Co": 0.93}, "density_g_per_cm3": 6.1, "volume_Å3_per_atom": 13.29, "volume_above_vegards_law_percent": 0.5, "mean_nearest_neighbour_distances_Å": {"Ni–O": 1.87, "Co–O": 1.88}}, "ground_state": {"method": "r²SCAN+U", "program": "dft", "energy_above_hull_meV_per_atom": 0}, "notes_on_the_results": {"notes": ["Those differ slightly, which adds to the error of any difference between the runs, and can by itself fail a check.", "The cell's spins were started in the ferromagnetic order that was found for BaCoO3, with its ions' orbitals filled as in the end members. No other start was tried, so a lower state may exist, and a real alloy's spins may be disordered. The mixing energy is taken from each end member's own lowest state, which for BaNiO3 has no moments.", "The structure is the supercell's average, in BaNiO3's symmetry, and the atoms lie up to 0.19 Å from its sites. A learned potential took the relaxation's first steps, and DFT finished it."]}, "run_times": {"this_property": ["r²SCAN+U single point, 3 runs (10 atoms): from 8 s (80 k-points, spin-polarised) to 9 s (392 k-points) on 4 vCPUs (AMD EPYC), summing to 25 s.", "r²SCAN+U relaxation (10 atoms, 80 k-points, 4 steps): 8 s on 4 vCPUs (AMD EPYC).", "r²SCAN+U single point with band energies, 2 runs (10 atoms, 392 k-points): 11 s (bands at 12 k-points) and 13 s (bands at 69 k-points) on 4 vCPUs (AMD EPYC).", "The learned potential PET-OMat, first guess at the structure, which DFT may not use (10 atoms): 14 s on 4 vCPUs (AMD EPYC).", "r²SCAN+U single point (10 atoms, 80 k-points, spin-polarised): 19 s on 4 vCPUs (AMD EPYC).", "r²SCAN+U search for the lowest filling of the orbitals, 4 runs (10 atoms, 3×3×3 k-mesh, spin-polarised, light settings): 9 s to 2.8 min each on 4 vCPUs (AMD EPYC), summing to 5.9 min.", "r²SCAN+U single point, 25 runs: from 6 s (10 atoms, 48 k-points, light settings) to 45 s (20 atoms, 64 k-points, spin-polarised, light settings) on 4 vCPUs (AMD EPYC), summing to 7.0 min.", "r²SCAN+U single point, 3 runs (spin-polarised): from 15 s (20 atoms, 150 k-points) to 7.4 min (80 atoms, 4×4×4 k-mesh) on 16 vCPUs (AMD EPYC), summing to 8.0 min.", "r²SCAN+U relaxation, 3 runs (10 atoms, spin-polarised): from 19 s (72 k-points, 4 steps) to 29 s (72 k-points, 7 steps) on 4 vCPUs (AMD EPYC), summing to 70 s.", "r²SCAN+U relaxation, 5 runs (spin-polarised): from 13 s (10 atoms, 288 k-points, 2 steps) to 1.7 min (80 atoms, 8 k-points, 2 steps) on 16 vCPUs (AMD EPYC), summing to 3.7 min.", "r²SCAN+U single point with band energies, 3 runs (spin-polarised): from 18 s (10 atoms, 300 k-points, bands at 85 k-points) to 16 min (80 atoms, 4×4×4 k-mesh, bands at 36 k-points) on 16 vCPUs (AMD EPYC), summing to 31 min.", "r²SCAN+U single point with band energies (10 atoms, 300 k-points, bands at 19 k-points, spin-polarised): 28 s on 4 vCPUs (AMD EPYC).", "The learned potential PET-OMat, relaxations of the shaken end members, with the choice of their supercell (80 atoms): 56 s on 4 vCPUs (AMD EPYC).", "icet and the learned potential PET-OMat, search for a special quasirandom structure, and its relaxation to start DFT from (80 atoms): 33 s on 4 vCPUs (AMD EPYC).", "r²SCAN+U relaxation, unconverged, 2 runs (80 atoms, 8 k-points, spin-polarised, 6 steps): 5.2 to 5.6 min each on 16 vCPUs.", "HSE06 single point with band energies (80 atoms, 8 k-points, bands at 1 k-point, spin-polarised): 5.4 min on 32 vCPUs (AMD EPYC).", "Together these used 18 vCPU-hours.", "Its runs, timed or not, include those on its pure end members."]}}